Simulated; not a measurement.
{"formula": "CdCl2", "space_group": "R-3m", "property": "dielectric response", "method": {"name": "r²SCAN perturbation theory for the field, and r²SCAN+rVV10 finite displacements for the vibrations, at 0 K", "program": "dft", "known_error": "In our tests against measurements, in r²SCAN, electronic permittivities of main-group and closed-shell compounds were typically 4% too high (65 crystals), and static ones under 20 were 4% off (85, mostly measured at room temperature)."}, "notes": ["The indices and the reflectance, at normal incidence, hold well below the gap and above the vibrations, and the polarisability is by Clausius and Mossotti's relation. A single permittivity is a mean over directions, and the single index and the reflectance follow from the mean electronic permittivity. The principal indices are listed lowest first, and the birefringence is their spread.", "Tensors have x along a and y in the plane of a and b, and a Born tensor is that of the atom at its site's listed position, with a row for each direction of the field.", "The listed frequencies are harmonic, at Γ and transverse, with each degenerate set given once. Stability away from Γ wasn't calculated.", "The remaining notes are on the crystal's structure and ground state.", "The gap of a halide in r²SCAN+rVV10 is typically 25 to 35% too narrow, by our tests."], "structure": {"cell": {"a": 3.833, "c": 17.45}, "sites": [["Cd", "3a", 0, 0, 0], ["Cl", "6c", 0, 0, 0.2511]], "relaxed_in": "r²SCAN+rVV10", "starting_structure": "a measured one from the Crystallography Open Database"}, "values": {"static_permittivity": 6.37, "electronic_permittivity": 3.28, "ionic_permittivity": 3.09, "refractive_index": 1.81, "principal_refractive_indices": [1.712, 1.858, 1.858], "birefringence": 0.146, "reflectance_below_the_gap": 0.083, "electronic_polarisability_Å3_per_formula_unit": 7.62, "static_permittivity_tensor": [[7.62, 0, 0], [0, 7.62, 0], [0, 0, 3.86]], "electronic_permittivity_tensor": [[3.45, 0, 0], [0, 3.45, 0], [0, 0, 2.93]], "born_charges_e": [{"site": "Cd", "mean": 2.28, "tensor": [[2.61, 0, 0], [0, 2.61, 0], [0, 0, 1.62]]}, {"site": "Cl", "mean": -1.14, "tensor": [[-1.31, 0, 0], [0, -1.31, 0], [0, 0, -0.81]]}], "infrared_active_frequencies_cm-1": [158, 208], "permittivity_that_each_adds": [2.78, 0.31], "other_optical_frequencies_cm-1": [136, 233], "highest_polar_longitudinal_frequency_cm-1": 239}, "measured": ["Measured: refractive index 1.85 (at 589 nm, middle principal value).", "Measured: refractive index 1.714 (at 589 nm, least principal value)."], "ground_state": {"method": "r²SCAN+rVV10", "program": "dft", "energy_above_hull_meV_per_atom": 0, "magnetic_order": "none"}, "notes_on_the_results": {"notes": ["Of the 3.09 that the ions add to the mean permittivity, 2.78 comes from the vibration at 158 cm⁻¹ (kinetic energy 61% Cl and 39% Cd) and 0.31 from that at 208 cm⁻¹ (61% Cl and 39% Cd). The polar vibrations' mean frequency, weighted by what each adds and taken over inverse squares, is 162 cm⁻¹.", "The lowest optical vibration's kinetic energy is 100% Cl, and the highest one's 100% Cl.", "The structure's symmetry forbids piezoelectricity."]}, "run_times": {"this_property": ["r²SCAN+rVV10 finite-difference Γ-point phonons with their ground state (3 atoms, 196 k-points): 15 s on 4 vCPUs (AMD EPYC).", "r²SCAN DFPT permittivity and Born charges with their ground state (3 atoms, 196 k-points, further k-points of its own for the field's response): 18 s on 4 vCPUs (AMD EPYC).", "Together these used 2.2 vCPU-minutes."]}}